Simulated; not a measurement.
{"material": "amorphous Si₂₁Sb₁₅Te₆₄", "nominal_atomic_percent": {"Sb": 15.0, "Si": 21.0, "Te": 64.0}, "how_its_cells_were_made": "A learned potential (a NEP) cooled 6 melts of about 100 atoms (starting temperature 1200 K) at 0.7 K/ps, under 0.3 GPa, and another, PET-MAD, annealed them. VASP, in r²SCAN+rVV10 without spin, then relaxed each glass's atoms and volume at 0 K. The melts were cooled under a load, which was chosen to bring six trial glasses near their measured densities. So fast a quench leaves more disorder than a real glass has, and the composition may really crystallise or unmix.", "cell": "Number 4 of 6. One cell's values scatter about the glass's.", "atoms_in_the_cell": {"Sb": 14, "Si": 21, "Te": 63}, "structure": {"method": "A learned potential's quench, last relaxed in r²SCAN+rVV10 by our DFT code.", "cubic_cell_side_angstrom": 15.23, "positions_angstrom": {"Sb": [[7.58, 2.15, 0.77], [11.62, 13.66, 11.2], [1.85, 6.46, 1.73], [13.81, 4.69, 8.05], [2.6, 2.92, 4.85], [3.16, 5.53, 10.89], [9.93, 1.7, 13.6], [9.64, 5.99, 0.61], [12.82, 0.96, 1.81], [8.16, 0.14, 4.87], [1.64, 0.28, 1.59], [1.8, 9.66, 5.33], [14.61, 1.68, 13.12], [11.53, 4.68, 11.8]], "Si": [[0.96, 5.96, 5.3], [12.13, 2.04, 5.94], [7.02, 5.94, 10.47], [8.7, 2.7, 4.45], [3.46, 9.78, 0.27], [6.41, 13.45, 9.56], [11.19, 9.32, 2.17], [14.62, 7.0, 11.4], [5.92, 13.85, 1.54], [13.81, 12.78, 10.06], [8.26, 14.81, 10.09], [5.7, 0.75, 4.34], [6.0, 11.64, 0.71], [12.56, 9.77, 11.78], [8.83, 9.67, 1.99], [5.88, 2.53, 2.81], [0.63, 12.55, 6.8], [9.66, 9.59, 5.42], [7.72, 7.23, 7.57], [12.27, 8.68, 13.83], [7.2, 10.79, 8.01]], "Te": [[8.42, 14.52, 12.56], [1.08, 10.49, 0.15], [4.72, 11.13, 13.8], [6.26, 12.93, 7.08], [14.73, 7.95, 5.69], [4.67, 1.72, 6.41], [14.47, 13.9, 1.4], [12.71, 7.93, 10.05], [0.58, 0.94, 5.06], [5.42, 1.75, 11.03], [9.94, 3.21, 6.62], [7.47, 1.77, 9.16], [4.73, 10.22, 2.41], [5.89, 8.88, 7.02], [2.0, 2.12, 11.98], [9.96, 3.08, 2.28], [9.39, 7.05, 5.65], [6.73, 11.1, 10.46], [6.82, 4.4, 4.24], [11.89, 3.97, 14.44], [0.11, 2.51, 0.46], [2.44, 4.48, 13.39], [9.72, 10.51, 7.75], [4.38, 13.97, 3.55], [0.46, 11.92, 4.36], [5.32, 0.09, 14.82], [1.61, 7.91, 10.7], [14.41, 4.49, 10.94], [5.23, 7.27, 11.62], [0.31, 14.56, 10.55], [8.41, 11.23, 0.05], [3.55, 3.01, 2.05], [13.4, 1.9, 8.13], [0.4, 8.89, 2.28], [8.34, 14.53, 2.18], [15.06, 4.41, 3.57], [3.21, 6.52, 4.27], [11.25, 1.95, 11.09], [6.82, 4.72, 14.56], [11.88, 6.93, 2.17], [9.95, 7.77, 13.57], [7.81, 4.02, 12.04], [12.41, 10.56, 0.31], [12.0, 15.17, 4.64], [14.76, 10.95, 11.56], [7.55, 7.56, 1.86], [8.8, 7.63, 9.83], [14.24, 7.08, 13.93], [12.57, 4.32, 4.87], [13.46, 12.38, 7.61], [3.73, 7.28, 15.08], [2.66, 14.36, 14.49], [14.85, 14.09, 13.32], [10.32, 14.24, 8.75], [6.43, 5.1, 8.11], [1.35, 4.68, 7.46], [8.0, 10.9, 4.04], [2.12, 10.9, 7.92], [11.38, 14.92, 14.97], [4.26, 14.51, 10.33], [1.83, 14.73, 7.09], [11.88, 10.3, 4.41], [10.48, 11.12, 11.54]]}}, "density": {"method": "The volume that VASP's r²SCAN+rVV10 gave after the learned potential's quench.", "known_error": "It was about 4% under the measured density in 32 chalcogenide glasses and films.", "g_per_cm3": 4.86}, "thermal_conductivity": {"method": "Calculated by the harmonic theory of Allen and Feldman, in r²SCAN+rVV10 without spin, by our plane-wave PAW DFT code. That relaxed the cell's atoms again at its volume, to 0.003 eV/Å, and found its force constants by perturbation theory, at 300 eV and Γ. They were interpolated to 4×4×4 wavevectors, with the long-ranged forces of the Born charges. A mode's diffusivity sums its couplings to the others by the heat flux, and we gave that sum's delta function a Gaussian's standard deviation of 0.31 meV, which is four spacings of the lower half of the modes. The modes have Bose–Einstein statistics, and the structure is frozen at every temperature. Anharmonicity, the long free paths of sound waves, any electrons' heat and a film's interfaces are left out.", "known_error": "It usually reads low, and it failed its check on changes. For about 35 chalcogenide glasses and films at room temperature, it gave a median of about 0.75 of the measured value, and 0.6 to 1.15 for eight in ten. Most bulk selenides read about 0.7, as did Ge₂Sb₂Te₅, the best-measured film, while one laboratory's films and two Te-rich glasses mostly read high. It followed the changes among bulk Ge–Ga–Se glasses, but among like tellurides it did worse than assuming none. Other temperatures are unchecked, and many such glasses soften or crystallise below 600 K.", "at_300_k_w_per_m_k": 0.113, "along_x_y_and_z_at_300_k_w_per_m_k": [0.111, 0.122, 0.106], "by_temperature_w_per_m_k": {"100 K": 0.105, "150 K": 0.11, "200 K": 0.112, "250 K": 0.113, "300 K": 0.113, "400 K": 0.114, "500 K": 0.114, "600 K": 0.114}}, "dielectric_response": {"method": "Perturbation theory in r²SCAN+rVV10 by our DFT code, on one shifted k-point, with the ions' part from the harmonic modes at Γ. One soft mode can dominate that part in a cell.", "known_error": "These weren't checked against measurements, and defect levels in a quenched cell's gap can inflate them. In 99 chalcogenide cells the electronic constant was a median 6% above that of a method in VASP, and the static one 9%. In this cell, the program warned that the k-points may be too few for this response.", "electronic_dielectric_constant": 10.6, "static_dielectric_constant": 16.9, "mean_born_charges_e": {"Sb": 2.42, "Si": 1.81, "Te": -1.14}}, "run_times": ["r²SCAN+rVV10 relaxation, perturbation theory with a field and Allen–Feldman sums in our DFT code (98 atoms): 2,455 s on 16 vCPUs (AMD EPYC)."]}